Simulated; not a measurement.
{"formula": "Ag2Sc2ZrS6", "space_group": "P-31m", "property": "lattice thermal conductivity", "of": {"temperature_K": 600}, "method": {"name": "the phonons' Boltzmann equation with three-phonon, four-phonon and isotope scattering, and wave-like tunnelling between branches, on forces from r²SCAN", "program": "The DFT code, phono3py 4.13 and FourPhonon 1.3, with our own scripts for the force constants", "known_error": "In our tests near 300 K, some in PBEsol, crystals that were too anharmonic for this method or had imaginary modes came out at 0.3 to 4 times the measured value."}, "notes": ["The crystal is taken as perfectly ordered, and any mixing of its elements on one kind of site, as in a solid solution, would usually lower the conductivity, and greatly if their masses differ widely.", "Wavevectors q are in the reciprocal axes of the conventional cell.", "The remaining notes are on the crystal's structure and ground state.", "r²SCAN puts Cu's and Ag's filled d levels too high, so such a compound's gap is typically 0.6 to 1.1 eV too narrow, and can close."], "caution": "Some of these results are doubtful; see the notes after them.", "structure": {"cell": {"a": 6.403, "c": 6.392}, "sites": [["Ag", "2c", "1/3", "2/3", 0], ["Sc", "2d", "1/3", "2/3", 0.5], ["Zr", "1b", 0, 0, 0.5], ["S", "6k", 0.3311, 0, 0.2726]], "relaxed_in": "r²SCAN", "starting_structure": "a calculated one from the Alexandria database"}, "values": {"conductivity_W_per_m_K": null}, "ground_state": {"method": "r²SCAN", "program": "dft", "energy_above_hull_meV_per_atom": 19, "magnetic_order": "none"}, "notes_on_the_results": {"notes": ["The conductivity isn't settled, since at 600 K the calculated widths of its phonons are on average 18.0% of their frequencies, counting none as over 100%, and we trust this perturbation theory only up to 8%. Without four-phonon scattering, whose calculated rates are unsure once they are so high, the mean width would be 8.9%. The fitted force constants give no imaginary phonon.", "The solution itself came to 0.61 W/(m K), as a mean over directions. That and the figures below may be far off, and count as no values. In our tests, crystals that were too anharmonic mostly came out at 0.4 to 0.9 times their measured conductivities, but CuI at 4 times. The force constants were fitted to the forces in 92 randomly displaced supercells, with Born charges found by perturbation theory with r²SCAN.", "By direction, the solution came to 0.73 W/(m K) in the plane of a and b, and 0.36 along c.", "The heat capacity is 1.96 MJ/(m³ K). In displacements as large as classical thermal motion's, the cubic forces are 28% of the harmonic ones. The strongest bonds set that figure, which says little of a loosely held atom. Over all the modes, most of which carry little heat, the phonons' widths are on average 18.0% of their frequencies, and would be 8.9% without four-phonon scattering. Four-phonon collisions make 38% of the scattering of those that carry the heat.", "Half of the heat is carried by phonons below 151 cm⁻¹, and nine tenths below 303, in a spectrum that reaches 382. Half is carried by free paths of over 0.75 nm, in modes that hold 5.3% of the heat capacity. Half is carried by phonons that are faster than 2.2 km/s, and half by those that live longer than 0.32 ps. These medians follow whichever modes still carry the heat, so more scattering can raise them. Those figures are of the mean over directions. In the worst one, half of the heat is carried by modes that hold 0.53% of the heat capacity, and the carriers' velocities have a median component that way of 1.7 km/s, and their lifetimes a median of 0.29 ps. In the best, those are 3.4%, 1.7 km/s and 0.32 ps.", "By frequency, in steps of 50 cm⁻¹ from zero, the shares of the heat are 17, 15, 17, 20, 6, 15 and 9%, with 2% above 350. By branch, counted from the lowest at each wavevector, the first 6 carry 5, 7, 3, 1, 5 and 3%, and the other 27 together 75%.", "These are the 8 modes with the largest shares of the heat on this mesh of 891 wavevectors, each with its number of equivalent wavevectors, its frequency, speed and lifetime, and their joint share: branch 2 at q = (1/9, 0, 1/11), ×12, 21 cm⁻¹, 2.4 km/s, 3.8 ps, 3.4%; branch 30 at q = (1/9, 0, 1/11), ×12, 289 cm⁻¹, 10.0 km/s, 0.28 ps, 2.8%; branch 2 at q = (1/9, 0, 0), ×6, 20 cm⁻¹, 2.4 km/s, 4.3 ps, 2.3%; branch 1 at q = (1/9, 0, 1/11), ×12, 20 cm⁻¹, 2.2 km/s, 2.9 ps, 2.1%; branch 3 at q = (0, 0, 1/11), ×2, 22 cm⁻¹, 4.6 km/s, 2.4 ps, 1.1%; branch 1 at q = (1/9, 0, 2/11), ×12, 23 cm⁻¹, 2.1 km/s, 1.2 ps, 0.7%; branch 10 at q = (1/3, 0, 1/11), ×12, 121 cm⁻¹, 3.7 km/s, 0.46 ps, 0.7%; branch 10 at q = (1/3, 0, 2/11), ×12, 122 cm⁻¹, 3.5 km/s, 0.43 ps, 0.5%. The modes nearest Γ also stand for the longer waves that the mesh misses, so their shares, and those of the lowest frequencies, depend on the mesh. The four-phonon rates are sampled at random, so the lifetime and share of a mode that is scattered mostly that way can be far off.", "It would be 38% higher without four-phonon scattering, the same with one isotope of each element, and the same by relaxation times, which treat every collision as resisting the flow. Tunnelling between modes gives 57% of it, or 0.35 W/(m K), which is left out of the shares of the heat above. In grains of 100 nm, whose walls scatter every phonon, it is 0.60 W/(m K), or 98% as much. That includes 0.35 W/(m K) of tunnelling, which was calculated again with the walls' scattering added to the modes' widths. Of the heat in those grains, tunnelling aside, half is carried below 151 cm⁻¹ and nine tenths below 304, and the lowest three branches carry 15%. With tunnelling, the conductivity within such a grain is 0.72 W/(m K) along a, 0.72 along b and 0.36 along c. Tunnelling isn't calculated again for the mean values without four-phonon scattering and with one isotope of each element, but is held at 0.35 W/(m K).", "By the fitted force constants, the lowest optical mode at Γ is 46 cm⁻¹, moving the atoms mostly perpendicular to c, with 63% of its kinetic energy on Ag, 18% on S and 12% on Sc; and the lowest mode of the waves that double the cell, at A, is 27 cm⁻¹, moving the atoms mostly perpendicular to c, with 35% of its kinetic energy on S, 23% on Ag, 22% on Zr and 20% on Sc. Under 40 cm⁻¹ the fit can be off by tens of cm⁻¹, and can hide a weak instability. A mode can be low because its atoms are heavy, so these shares needn't show which atom is held most loosely.", "At 600 K its phonons are strongly damped. Heat then also shifts their frequencies, which is left out, and can change the value by a third or more.", "A separate calculation of its harmonic spectrum, by frozen waves, found no imaginary mode at its own wavevectors."]}, "run_times": {"this_property": ["Drawing of randomly displaced supercells: 1 s on 4 vCPUs (Intel Xeon).", "r²SCAN single point, 68 runs: from 8 s (44 atoms, 2×2×2 k-mesh) to 22 s (55 atoms, 12 k-points) on 16 vCPUs (AMD EPYC), summing to 14 min.", "r²SCAN single point, 28 runs: from 16 s (33 atoms, 9 k-points) to 27 s (33 atoms, 12 k-points) on 4 vCPUs (AMD EPYC), summing to 9.5 min.", "r²SCAN DFPT permittivity and Born charges with their ground state (11 atoms, 5×5×5 k-mesh, further k-points of its own for the field's response): 23 s on 16 vCPUs (AMD EPYC).", "phono3py and FourPhonon, phonon Boltzmann transport with three-phonon scattering and randomly sampled four-phonon processes, after a fit of force constants to given forces (11 atoms, 891 three-phonon q-points): 16 min on 16 vCPUs (AMD EPYC).", "Together these used 8.6 vCPU-hours."]}}